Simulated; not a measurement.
{"formula": "Rb3CuTe2", "space_group": "R-3c", "property": "electric field gradients and quadrupole couplings", "method": {"name": "r²SCAN+rVV10", "program": "dft", "known_error": "In our tests on 74 crystals, 83 quadrupole couplings of various elements lay typically 10% from the measured ones, and within 25% four times in five, though small ones can be far off."}, "notes": ["The gradients are for atoms at rest. Vzz is the tensor's principal value of largest size. A coupling is the size of eQVzz/h, for the isotope's tabulated quadrupole moment Q (Stone, IAEA, INDC(NDS)-0833, 2021).", "Spin–orbit coupling is left out, which can move the gradients at and beside Te. In our tests it moved some heavy elements' by next to nothing, and Bi's in Bi₂Se₃ by over half.", "The remaining notes are on the crystal's structure and ground state.", "r²SCAN+rVV10 puts Cu's and Ag's filled d levels too high, so such a compound's gap is typically 0.6 to 1.1 eV too narrow, and can close.", "With spin–orbit coupling a gap in r²SCAN+rVV10 is usually too narrow, so it needn't be nearer the real one than the gap without."], "structure": {"cell": {"a": 9.825, "c": 19.103}, "sites": [["Rb", "18e", 0.288, 0, 0.25], ["Cu", "6b", 0, 0, 0], ["Te", "12c", 0, 0, 0.1267]], "relaxed_in": "r²SCAN+rVV10", "starting_structure": "a calculated one from the Alexandria database"}, "values": {"sites": {"Rb": {"Vzz_1e21_V_per_m2": 3.07, "asymmetry": 0.51, "isotope": "87Rb", "quadrupole_coupling_size_MHz": 9.91, "highest_NQR_line_MHz": 5.16}, "Cu": {"Vzz_1e21_V_per_m2": -8.64, "asymmetry": 0.0, "Vzz_axis": "along c (towards a neighbouring Te)", "isotope": "63Cu", "quadrupole_coupling_size_MHz": 46.0, "highest_NQR_line_MHz": 23.0}, "Te": {"Vzz_1e21_V_per_m2": 14.0, "asymmetry": 0.0}}}, "ground_state": {"method": "r²SCAN+rVV10", "program": "dft", "energy_above_hull_meV_per_atom": 57, "magnetic_order": "none"}, "notes_on_the_results": {"notes": ["By Löwdin's projections, Cu's d orbitals hold 9.85 electrons, and dxy + dx²−y² − (dxz + dyz)/2 − dz² is +0.12, with z along the axis of Vzz. These counts move charge from anions to cations, so they compare only between sites with like neighbours, and to about 0.03 electron. A positive imbalance makes Vzz more positive, but uneven p orbitals, which aren't counted, often outweigh it."]}, "run_times": {"this_property": ["r²SCAN+rVV10 single point with electric field gradients (12 atoms, 80 k-points): 33 s on 4 vCPUs (Intel Xeon).", "r²SCAN+rVV10 single point (12 atoms, 80 k-points): 36 s on 4 vCPUs (Intel Xeon).", "Together these used 4.6 vCPU-minutes."]}}